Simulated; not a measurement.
{"formula": "CaPdPt", "space_group": "Imma", "property": "orbital make-up of the electronic states", "method": {"name": "r²SCAN, with Löwdin's projections of the states", "program": "our DFT code", "known_error": "In our tests on 61 crystals, our DFT code and VASP agreed within 0.05 eV on a centre and 1 point on a share nine times in ten, but another choice of orbitals often changes a share by 10 to 60% of itself, and typically moves a centre by 0.1 eV, or by 0.3 for an early metal's d and 0.7 for a metal's p."}, "notes": ["Our DFT code projects the states on free atoms' orbitals, made orthogonal by Löwdin's method, and our own script averages over energy, so counts and shares are approximate.", "A shell's centre is the mean energy of the middle 80% of its filled states, over all its element's atoms, and its marks are the means around their 10% and 90% points. Its count includes its share of the bonds, so a formally empty shell has one too.", "Energies are from the Fermi level, and states are counted down to −12 eV. A shell may have gaps between its marks, so its centre is a mean and needn't be a level. Weight in a distant band can pull a mark far out, and the centre too.", "Densities of states are of both spins, and are converged to about 5%, except beside narrow peaks and in dips. Those at the Fermi level are averaged over about 0.1 eV, so beside a steep edge they take in its tail.", "The rest of the states lies in shells that aren't named, such as most elements' outer s, or in no orbital, as between the atoms. Most metals' empty p shells aren't projected on, so their neighbours' counts and shares take in part of that weight.", "The empty d shell of Ca is projected on for the shares, and not for the counts.", "The d shell of Ca is wide enough to take in part of the neighbours' states, so its weight at the Fermi level can be too high.", "These states are calculated without spin–orbit coupling, which would split Pt 5d."], "values": {"filled_shells": {"Pd 4d": {"electrons_per_atom": 9.5, "centre_eV": -3.03, "lower_mark_eV": -4.8, "upper_mark_eV": -1.4}, "Pt 5d": {"electrons_per_atom": 9.2, "centre_eV": -3.21, "lower_mark_eV": -5.0, "upper_mark_eV": -1.3}}, "states_at_the_fermi_level_per_eV_per_atom": 0.62, "mean_states_per_eV_per_atom_in_ranges_from_the_fermi_level": {"−1.5 to 0 eV": 0.58, "−0.3 to 0 eV": 0.48, "0 to 0.3 eV": 0.61, "0 to 1.5 eV": 0.45}, "shares_at_the_fermi_level_percent": {"Pt 5d": 32, "Pd 4d": 29, "Ca 3d": 11, "the rest": 28}, "states_at_the_fermi_level_per_eV_per_atom_of_its_element": {"Ca 3d": 0.2, "Pd 4d": 0.54, "Pt 5d": 0.59}}, "structure": {"cell": {"a": 5.403, "b": 5.415, "c": 7.668}, "sites": [["Ca", "4e", 0, 0.25, 0.6235], ["Pd", "4a", 0, 0, 0], ["Pt", "4c", 0.25, 0.25, 0.25]], "relaxed_in": "r²SCAN", "starting_structure": "a calculated one from the Open Quantum Materials Database"}, "ground_state": {"method": "r²SCAN", "program": "our DFT code", "energy_above_hull_meV_per_atom": 0, "magnetic_order": "none"}, "notes_on_the_results": {"notes": ["Within 1.5 eV of the Fermi level the density of states, per eV and atom and averaged over about 0.1 eV, is highest (1.05) at −1.35 eV. Within 1.5 eV of the Fermi level it is lowest (0.27) at +0.60 eV."]}, "run_times": {"this_property": ["Our DFT code, r²SCAN single point with density of states, 2 runs (6 atoms, 9×9×9 k-mesh, 17×17×17 k-mesh for the density of states): 22 s each on 16 vCPUs (AMD EPYC).", "Of these, the runs added for the analysis of the shells (methods run: r²SCAN) used 5.9 vCPU-minutes.", "Of these, the runs added for the analysis of the Fermi level (methods run: r²SCAN) used 5.9 vCPU-minutes.", "A calculation may also rest on runs that weren't added for it."]}}